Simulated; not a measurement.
{"formula": "Hf2ZrC3", "space_group": "P-3m1", "property": "vacancy", "of": {"defect": "Zr vacancy", "charge": 0}, "method": {"name": "r²SCAN supercell, relaxed in a fixed cell", "program": "dft", "known_error": "In 25 pure metals the vacancy's energy was 0.3 eV from the measured one on average and up to 1.1 eV off; no alloy or metallic compound was checked, and of magnetic compounds only two oxides, whose O vacancies were 0.3 and 0.9 eV too high."}, "notes": ["It is in a supercell of 54 atoms that repeats every 9.9 Å.", "In the compound the chemical potential of Zr is at most its element's, and wherever it is lower, the vacancy costs less by as much.", "The values leave out spin–orbit coupling."], "structure": {"cell": {"a": 3.298, "c": 8.08}, "sites": [["Hf", "2d", "1/3", "2/3", 0.3346], ["Zr", "1a", 0, 0, 0], ["C", "1b", 0, 0, 0.5], ["C", "2d", "1/3", "2/3", 0.8301]], "relaxed_in": "r²SCAN", "starting_structure": "a calculated one from the Open Quantum Materials Database"}, "values": {"formation_energy_with_its_atom_put_in_its_element_eV": 8.86, "the_same_with_no_atom_moved_eV": 10.39, "may_be_far_lower_in_a_larger_supercell": true, "element_as": "ω-Zr (space group P6/mmm, lower in r²SCAN than its usual form)", "change_of_net_moment_muB": 0.0}, "ground_state": {"method": "r²SCAN", "program": "dft", "energy_above_hull_meV_per_atom": 3, "magnetic_order": "none"}, "notes_on_the_results": {"notes": ["Relaxing moves the nearest atoms: 6 C by between 1.12 Å inwards and 0.14 Å outwards. That counts only the distance from the site, and the whole move is up to 2.56 Å. The distances that shorten by 0.4 Å or more, to under 3.6 Å, are 2 C–C from 3.32 to 1.35 Å, 1 C–Zr from 4.05 to 2.30 Å, 1 C–Hf from 5.24 to 2.96 Å, 1 C–Zr from 5.22 to 2.98 Å, 2 C–Hf from 4.06 to 3.51 Å, 1 C–C from 3.34 to 2.66 Å and 2 more, which may include new bonds.", "A learned potential (PET-OMat) gave DFT its first guess. It also pushed the atoms around this vacancy to look for other minima, and the lowest that it reached in that way led DFT to the form that counts. Such a search can miss a still lower one. Two further starting structures for DFT had two opposite C inside the vacancy as a dimer, which published calculations find lowest in rock-salt carbides of Ti, Zr, Hf and V, though not of Nb or Ta (Smirnova et al., arXiv:2310.04841). Those gave no lower form. In our tests on two such carbides, the dimer fell by 1.6 and 1.9 eV against the symmetric vacancy between supercells of 64 and 216 atoms. So a lone vacancy may cost less than it does here, and dimers in unlike supercells can't be compared closely. Also relaxed: the same site from a starting structure with a dimer, 0.57 eV higher (its largest move is C's 2.44 Å and its shortest new contact is C–C at 1.53 Å); the same site from a starting structure with a dimer, 0.69 eV higher (its largest move is C's 2.47 Å and its shortest new contact is C–C at 1.54 Å); the same site from its first guess, 0.86 eV higher (its largest move is C's 0.11 Å). That comparison is only on the relaxation's coarser k-points."]}, "run_times": {"this_property": ["The learned potential PET-OMat, relaxations of a supercell with a vacancy (53 atoms, 1 defect position): 26 s on 16 vCPUs (Intel Xeon).", "r²SCAN relaxation in a fixed cell, 3 runs (3×3×3 k-mesh): from 20 s (53 atoms, 4 steps) to 81 s (54 atoms, 4 steps) on 16 vCPUs (Intel Xeon), summing to 3.0 min.", "r²SCAN relaxation in a fixed cell (53 atoms, 3×3×3 k-mesh, 6 steps): 5 s on one H100 GPU.", "r²SCAN relaxation in a fixed cell (53 atoms, 3×3×3 k-mesh, 6 steps): 98 s on 4 vCPUs (Intel Xeon 6975P-C).", "r²SCAN single point, 6 runs (53 atoms): from 32 s (3×3×3 k-mesh, spin-polarised) to 7.1 min (6×6×6 k-mesh) on 16 vCPUs (Intel Xeon), summing to 13 min.", "r²SCAN single point, 4 runs (53 atoms, 3×3×3 k-mesh): from 42 s to 3.0 min (spin-polarised) on 4 vCPUs (Intel Xeon), summing to 8.3 min.", "r²SCAN single point, 2 runs (6 atoms): 4 s (243 k-points) and 9 s (1,944 k-points) on 4 vCPUs (AMD EPYC 9R45).", "Together these used 5.1 vCPU-hours and 5 s of an H100.", "Its runs, timed or not, include those on the perfect crystal, but not any shared ones behind its element's energy."]}}